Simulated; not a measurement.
{"formula": "Rb2S2", "space_group": "P-62m", "property": "Raman spectrum", "method": {"name": "harmonic modes at Γ, from force constants by displacements in r²SCAN+rVV10, and Born charges and Raman tensors by perturbation theory in r²SCAN, with Placzek's formula for a powder's areas at 532 nm and 300 K, off resonance", "program": "The DFT code, with our own scripts for the modes, their symmetries and their areas", "known_error": "In our tests on 40 insulators, half of 110 measured Raman lines were met within 1.4%, and nine in ten within 7%; the line of largest area was the one that is measured strongest in 8 of 10 crystals (whose spectra we took from memory), and no efficiency was set against a measured one."}, "notes": ["Strongest means of largest area. Widths aren't calculated, and a narrow line may stand taller.", "Only a few kinds of bond are examined in naming a mode's motion, so it may also stretch others.", "Polar modes are given at their transverse frequencies, with only the Raman area that is scattered within about 15 cm⁻¹ of those. Their longitudinal and oblique waves scatter at other frequencies, and are left out of the lines, the total and the shares.", "Stability away from Γ wasn't calculated.", "The remaining notes are on the crystal's structure and ground state.", "The gap in r²SCAN+rVV10 is typically 20 to 30% too narrow, by our tests."], "caution": "Some of these results are doubtful; see the notes after them.", "values": {"lines_allowed_by_symmetry": 15, "strongest_line_cm-1": 461, "strongest_line_percent_of_area": 24, "strongest_line_efficiency_1e-9_per_cm_per_sr": 53, "total_efficiency_1e-9_per_cm_per_sr": 220, "lines": [{"frequency_cm-1": 52, "symmetry": "E″", "area_percent_of_strongest": 94, "kinetic_energy_and_motion": "Rb 84%, S 16%"}, {"frequency_cm-1": 61, "symmetry": "E″", "area_percent_of_strongest": "<1", "kinetic_energy_and_motion": "Rb 95%"}, {"frequency_cm-1": 74, "symmetry": "E′", "area_percent_of_strongest": 11, "kinetic_energy_and_motion": "Rb 95%"}, {"frequency_cm-1": 76, "symmetry": "A1′", "area_percent_of_strongest": 22, "kinetic_energy_and_motion": "Rb 100%"}, {"frequency_cm-1": 77, "symmetry": "E′", "area_percent_of_strongest": "<1", "kinetic_energy_and_motion": "Rb 82%, S 18%"}, {"frequency_cm-1": 82, "symmetry": "E′", "area_percent_of_strongest": 40, "kinetic_energy_and_motion": "Rb 95%"}, {"frequency_cm-1": 104, "symmetry": "A1′", "area_percent_of_strongest": 1, "kinetic_energy_and_motion": "Rb 100%"}, {"frequency_cm-1": 122, "symmetry": "E″", "area_percent_of_strongest": 38, "kinetic_energy_and_motion": "S 92%; turns S₂ groups"}, {"frequency_cm-1": 144, "symmetry": "E′", "area_percent_of_strongest": 1, "kinetic_energy_and_motion": "S 88%; shifts S₂ groups"}, {"frequency_cm-1": 145, "symmetry": "E″", "area_percent_of_strongest": 65, "kinetic_energy_and_motion": "S 96%; turns S₂ groups"}, {"frequency_cm-1": 151, "symmetry": "E″", "area_percent_of_strongest": 2, "kinetic_energy_and_motion": "S 91%; turns S₂ groups"}, {"frequency_cm-1": 151, "symmetry": "E′", "area_percent_of_strongest": 2, "kinetic_energy_and_motion": "S 78%, Rb 22%; shifts S₂ groups"}, {"frequency_cm-1": 156, "symmetry": "E′", "area_percent_of_strongest": "<1", "kinetic_energy_and_motion": "S 78%, Rb 22%; shifts S₂ groups"}, {"frequency_cm-1": 461, "symmetry": "A1′", "area_percent_of_strongest": 100, "kinetic_energy_and_motion": "S 100%; stretches S–S"}, {"frequency_cm-1": 484, "symmetry": "A1′", "area_percent_of_strongest": 35, "kinetic_energy_and_motion": "S 100%; stretches S–S"}], "optical_modes_by_where_symmetry_allows_them": {"Raman": "4A1′ + 5E″", "infrared": "3A2″", "Raman and infrared": "6E′", "neither Raman nor infrared": "A1″ + 3A2′"}, "mean_electronic_permittivity": 2.98}, "structure": {"cell": {"a": 8.855, "c": 5.981}, "sites": [["Rb", "3f", 0.3054, 0, 0], ["Rb", "3g", 0.6408, 0, 0.5], ["S", "2e", 0, 0, 0.3228], ["S", "4h", "1/3", "2/3", 0.1786]], "relaxed_in": "r²SCAN+rVV10", "starting_structure": "a calculated one from the Materials Project"}, "ground_state": {"method": "r²SCAN+rVV10", "program": "dft", "energy_above_hull_meV_per_atom": 0, "magnetic_order": "none"}, "notes_on_the_results": {"notes": ["The line at 52 cm⁻¹ is 94% as strong as the strongest, so a small error could make them change places.", "In the vibration at 461 cm⁻¹, with the largest move of an atom taken as 0.1 Å, the first-order changes of length include 0.00 to +0.20 Å for S–S (2.12 to 2.14 Å long) and −0.06 to +0.03 Å for Rb–S (3.26 to 3.43 Å long, and changing most at 3.43).", "For the three strongest lines, the sites with at least 15% of the kinetic energy are: S2 (100%) in the A1′ line at 461 cm⁻¹; Rb1 (74%) in the E″ line at 52 cm⁻¹; S2 (93%) in the E″ line at 145 cm⁻¹. An element's sites are numbered in the structure's order.", "With a least direct gap of only 2.00 eV in r²SCAN+rVV10, the Raman strengths are rough, and in our test a gap of 1.2 eV gave ZnO the wrong strongest line. They grow fast as a gap narrows, so any error in the gap shows in them, and a laser of 2.33 eV that is near the real gap, or above it, gives other strengths, by resonance."]}, "run_times": {"this_property": ["r²SCAN+rVV10 finite-difference Γ-point phonons with their ground state (12 atoms, 45 k-points): 97 s on 4 vCPUs (Intel Xeon 6975P-C).", "r²SCAN DFPT permittivity and Born charges with their ground state (12 atoms, 45 k-points, further k-points of its own for the field's response): 17 s on 16 vCPUs (AMD EPYC).", "r²SCAN DFPT Raman tensors and χ⁽²⁾ with their ground state (12 atoms, 36 k-points, 80-point k-mesh for the density and further k-points of its own for the field's response): 85 s on 16 vCPUs (AMD EPYC).", "Together these used 34 vCPU-minutes."]}}